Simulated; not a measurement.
{"formula": "La14InSn", "space_group": "P4/mmm", "property": "Bader charges", "method": {"name": "r²SCAN, with Bader's analysis of the density", "program": "our DFT code", "known_error": "In our tests on over 100 crystals, our DFT code's and VASP's mean charges of an element differed by 0.01 e in the median, and by about 0.3 e at most, in perchlorates, where our DFT code's match a calculation with all the electrons."}, "notes": ["Sites are numbered by element in the order of the structure's list, and are given only where an element's atoms differ by 0.05 e or more.", "A Bader charge is not an oxidation state: in a salt it's usually smaller, and in an alloy it also counts how the atoms share the space.", "Our own script averages the atoms' charges, and gives any maximum of the density on a bond between two like atoms of a non-metal or metalloid to those atoms.", "The values leave out spin–orbit coupling."], "caution": "Some of these results are doubtful; see the notes after them.", "structure": {"cell": {"a": 7.315, "c": 10.466}, "sites": [["La", "1a", 0, 0, 0], ["La", "1c", 0.5, 0.5, 0], ["La", "2e", 0, 0.5, 0.5], ["La", "2f", 0, 0.5, 0], ["La", "8r", 0.2508, 0.2508, 0.2591], ["In", "1b", 0, 0, 0.5], ["Sn", "1d", 0.5, 0.5, 0.5]], "relaxed_in": "r²SCAN", "starting_structure": "a calculated one from the Alexandria database"}, "values": {"mean_charges_e": null}, "ground_state": {"method": "r²SCAN", "program": "our DFT code", "energy_above_hull_meV_per_atom": 16, "magnetic_order": "antiferromagnetic"}, "notes_on_the_results": {"notes": ["A run for this analysis departs from the ground state's: a moment differs by 0.43 μB. So one of the two isn't converged, or they are in different states. For that reason its figures, which follow, don't count as the crystal's values.", "Bader charges, in e, as each element's mean: La +0.25, In −1.66 and Sn −1.82.", "Where an element's atoms differ, their charges by site are: La1 −0.20, La2 −0.15, La3 +0.48, La4 +0.04 and La5 +0.35.", "The atoms' regions have mean volumes, in Å³, of: La 33.9, In 41.8 and Sn 43.5.", "The remaining notes are on the crystal's structure and ground state.", "Only some starts reach its moments, and DFT often gives such a metal moments that the real one lacks, so this one's may not be real."]}, "run_times": {"this_property": ["Our DFT code, r²SCAN single point with Bader charges, 2 runs (32 atoms, 196 k-points, spin-polarised): 9.7 to 15 min each on 16 vCPUs (AMD EPYC)."]}}